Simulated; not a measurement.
{"formula": "CaV0.375Ti0.625O3", "space_group": "Pnma", "property": "random alloy", "of": {"alloy": "CaV1-xTixO3", "x": 0.625}, "method": {"name": "r²SCAN+U (U = 1.4 eV on Ti and 1 eV on V) on a special quasirandom cell of 80 atoms, at 0 K and without the entropy of mixing; the gap is HSE06's without spin–orbit coupling, from that cell's highest filled level to its lowest empty one", "program": "The DFT code, and icet 4.0 for the arrangement", "known_error": "In our tests on seven magnetic oxides of Ti or V, HSE06's gap was 0.9 to 2.2 eV wider than the measured one."}, "notes": ["The gap is that of one small arrangement, whose outermost levels may lie on a few atoms, so it can differ in a larger cell.", "HSE06 can hold up the moments of an open d shell, and open a false gap in a compound that is really a metal, or make a real gap far too wide.", "r²SCAN+U can choose the wrong magnetic order for an end member, or give one to a crystal that really has none.", "The distances are means over each shared site's 6 nearest atoms.", "The formation energy is relative to fcc Ca, Ti's fitted energy, V's fitted energy and O₂'s fitted energy."], "caution": "Some of these results are doubtful; see the notes after them.", "values": {"band_gap_eV": 2.27, "mixing_energy_meV_per_atom": 2.6, "interaction_parameter_eV_per_shared_site": 0.055, "formation_energy_eV_per_atom": -3.26, "net_spin_moment_μB_per_atom": 0.0, "mean_sizes_of_spin_moments_in_atomic_spheres_μB": {"V": 0.76}, "density_g_per_cm3": 4.12, "volume_Å3_per_atom": 11.04, "volume_above_vegards_law_percent": 0.2, "mean_nearest_neighbour_distances_Å": {"V–O": 1.94, "Ti–O": 1.96}}, "structure": {"cell": {"a": 5.403, "b": 7.64, "c": 5.348}, "sites": [["Ca", "4c", 0.0398, 0.25, 0.493], [{"V": 0.375, "Ti": 0.625}, "4a", 0, 0, 0], ["O", "4c", 0.4813, 0.25, 0.574], ["O", "8d", 0.2135, 0.5385, 0.705]], "relaxed_in": "r²SCAN+U", "starting_structure": "one between the relaxed CaVO3 and CaTiO3, both begun in the structure of CaVO3, which is a calculated one from the Materials Project"}, "ground_state": {"method": "r²SCAN+U", "program": "dft", "energy_above_hull_meV_per_atom": 3}, "notes_on_the_results": {"notes": ["The cell's spins were started in the antiferromagnetic order that was found for CaVO3, with its ions' orbitals filled as in the end members. No other start was tried, so a lower state may exist, and a real alloy's spins may be disordered. The mixing energy is taken from each end member's own lowest state, which for CaTiO3 has no moments.", "The search for the arrangement kept half of the Ti atoms on the sites of each direction of spin, as a random alloy has them on average. The cell is partly ordered, since its pairs' correlations miss a random alloy's by up to 0.56, so its mixing energy may differ from a random alloy's.", "A U can give moments to a compound with one d electron that really has none, as it does the metal SrVO₃, and VO₂, whose ions really pair. An end member here has similarly small moments, so the alloy's values may share that doubt.", "The structure is the supercell's average, in CaVO3's symmetry, and the atoms lie up to 0.08 Å from its sites. A learned potential took the relaxation's first steps, and DFT finished it."]}, "run_times": {"this_property": ["r²SCAN+U single point, 5 runs (20 atoms): from 13 s (150 k-points, light settings) to 21 s (36 k-points, spin-polarised) on 4 vCPUs (AMD EPYC), summing to 77 s.", "r²SCAN+U single point, 23 runs (spin-polarised): from 10 s (20 atoms, 192 k-points, light settings) to 8.0 min (80 atoms, 48 k-points) on 16 vCPUs, summing to 17 min.", "r²SCAN+U search for the lowest filling of the orbitals, 2 runs (20 atoms, 18 k-points, spin-polarised, light settings): 15 s to 5.1 min each on 4 vCPUs (AMD EPYC).", "r²SCAN+U relaxation, 3 runs (spin-polarised): from 18 s (20 atoms, 96 k-points, 10 steps) to 7.1 min (80 atoms, 3×3×3 k-mesh, 7 steps) on 16 vCPUs, summing to 8.1 min.", "r²SCAN+U single point with band energies, 6 runs (spin-polarised): from 16 s (20 atoms, 200 k-points, bands at 10 k-points) to 23 min (80 atoms, 48 k-points, bands at 119 k-points) on 16 vCPUs, summing to 50 min.", "The learned potential PET-MAD, first guess at the structure, which DFT may not use (20 atoms): 13 s on 4 vCPUs (AMD EPYC).", "r²SCAN+U single point, 2 runs (20 atoms): 33 s (36 k-points, spin-polarised) and 49 s (200 k-points) on 4 vCPUs (Intel Xeon).", "r²SCAN+U relaxation (20 atoms, 36 k-points, 5 steps): 31 s on 4 vCPUs (Intel Xeon).", "r²SCAN+U single point with band energies, 2 runs (20 atoms, 200 k-points): 17 s (bands at 72 k-points) and 21 s (bands at 36 k-points) on 16 vCPUs (Intel Xeon).", "The learned potential PET-OMat, relaxations of the shaken end members, with the choice of their supercell (80 atoms): 48 s on 4 vCPUs (AMD EPYC).", "icet and the learned potential PET-OMat, search for a special quasirandom structure, and its relaxation to start DFT from, 2 runs (80 atoms): 25 to 43 s each on 4 vCPUs.", "HSE06 single point with band energies (80 atoms, 8 k-points, bands at 2 k-points, spin-polarised): 4.9 min on 32 vCPUs (Intel Xeon).", "Together these used 24 vCPU-hours.", "Its runs, timed or not, include those on its pure end members."]}}